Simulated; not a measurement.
{"material": "amorphous W₇₉B₂₁", "nominal_atomic_percent": {"B": 21.0, "W": 79.0}, "how_its_cells_were_made": "The learned potential PET-MAD-S 1.6 cooled 6 melts of about 100 atoms (starting temperature 4500 K) at 120 K/ps, with its pressure corrected to DFT's, to 45% of their starting temperature, and then to 300 K in a few ps. VASP, in r²SCAN at one k-point, without spin, then relaxed each glass's atoms and volume at 0 K. So fast a quench leaves more disorder than a real glass has, and the composition may really crystallise or unmix.", "cell": "Number 5 of 6. One cell's values scatter about the glass's.", "atoms_in_the_cell": {"B": 22, "W": 81}, "structure": {"method": "A learned potential's quench, relaxed in r²SCAN by VASP.", "cubic_cell_side_angstrom": 11.347, "positions_angstrom": {"B": [[5.26, 4.22, 9.47], [0.51, 11.16, 1.45], [6.21, 10.54, 5.4], [8.82, 0.47, 0.35], [6.34, 4.96, 2.36], [5.59, 5.74, 8.49], [3.82, 2.35, 1.18], [8.18, 4.66, 7.06], [10.67, 2.77, 6.93], [0.93, 1.16, 2.59], [2.5, 8.69, 7.1], [0.63, 6.2, 5.54], [1.87, 7.08, 2.83], [6.35, 11.07, 3.8], [9.13, 7.89, 6.47], [0.76, 1.7, 7.01], [2.45, 2.74, 7.73], [5.66, 3.7, 5.24], [10.09, 3.77, 1.36], [0.05, 5.31, 4.13], [9.01, 6.16, 3.61], [9.14, 1.58, 3.68]], "W": [[2.85, 4.38, 1.32], [9.28, 6.31, 8.45], [1.8, 8.31, 4.84], [5.91, 10.36, 9.25], [11.24, 5.9, 1.84], [8.4, 2.72, 11.32], [5.17, 8.4, 5.06], [7.32, 5.02, 9.93], [2.29, 7.5, 9.18], [3.13, 10.05, 8.89], [7.94, 9.01, 4.54], [6.7, 7.62, 9.46], [7.4, 4.75, 4.61], [10.18, 4.73, 10.64], [2.67, 1.21, 5.99], [5.84, 9.33, 2.24], [11.34, 10.07, 9.06], [4.91, 5.83, 5.42], [6.21, 3.81, 7.33], [6.72, 6.94, 3.49], [7.46, 2.68, 2.57], [5.28, 1.14, 2.4], [10.11, 0.64, 7.52], [7.06, 0.96, 7.36], [4.39, 6.03, 10.55], [0.69, 3.47, 2.73], [1.77, 0.88, 8.98], [8.27, 0.2, 5.13], [8.39, 0.19, 9.54], [4.34, 6.53, 2.34], [3.16, 8.9, 2.49], [7.22, 9.46, 7.05], [0.55, 3.1, 8.9], [8.02, 11.06, 2.33], [0.43, 5.48, 8.02], [0.05, 7.83, 7.21], [0.46, 8.68, 1.99], [4.08, 10.8, 4.22], [11.34, 7.49, 10.31], [2.61, 6.49, 6.47], [6.45, 6.87, 0.76], [1.48, 5.04, 10.53], [10.72, 1.15, 10.45], [6.59, 0.72, 0.28], [1.75, 9.83, 11.16], [9.8, 5.62, 5.83], [10.22, 1.53, 1.77], [3.42, 4.84, 8.2], [9.72, 3.86, 3.66], [11.11, 1.45, 4.86], [4.81, 3.75, 3.26], [4.63, 7.78, 7.88], [10.25, 9.89, 5.96], [7.13, 6.66, 6.82], [9.03, 8.92, 8.86], [4.59, 10.49, 6.84], [3.42, 3.06, 10.2], [7.5, 9.5, 0.04], [2.24, 7.14, 0.59], [4.03, 0.55, 10.81], [6.33, 2.22, 9.57], [1.31, 10.53, 6.66], [5.68, 3.82, 0.53], [4.34, 1.41, 8.06], [10.18, 10.01, 0.21], [2.83, 0.0, 1.72], [10.3, 10.53, 3.29], [2.77, 2.11, 3.5], [1.42, 10.76, 3.98], [4.48, 8.82, 11.21], [10.52, 7.7, 4.36], [8.36, 5.19, 1.61], [3.62, 3.56, 5.9], [0.97, 3.82, 5.83], [8.94, 7.19, 11.11], [9.06, 3.14, 8.6], [1.53, 1.97, 0.47], [2.41, 5.29, 3.94], [8.88, 8.11, 2.22], [8.69, 2.7, 5.87], [5.59, 1.53, 5.21]]}}, "density": {"method": "The volume that VASP's r²SCAN gave after the learned potential's quench.", "known_error": "Against 31 measured amorphous metals it was 3% high on average, and its root-mean-square error in a change was 9%.", "g_per_cm3": 17.2}, "resistivity": {"method": "Calculated by the Kubo–Greenwood formula, in r²SCAN without spin, by our plane-wave PAW DFT code, at 500 eV on a shifted 3×3×3 mesh. The formula's delta function is broadened to a half-width of 0.1 eV at 1/e of its height. The conductivity is averaged over the axes. The structure is VASP's relaxed one, with no thermal motion, so the temperature enters only by the Fermi function. Spin–orbit coupling, localisation beyond the cell, and a real sample's impurities, voids and surfaces are left out.", "known_error": "It narrowly missed our bar on 93 measured amorphous metals with under 40% of Mn, Fe and Co. It was about 10% low on average, and the root-mean-square error of the logarithm was 26% (32% among films), against 53% for one constant. By a split made afterwards, the 71 that are based on transition metals give 21% against 28%, with 83% of clearly different pairs in the right order, where our bar is 85%. All ten that measure over 300 µΩ cm came out at 0.4 to 0.7 of that. Only one of the 93 held nitrogen, and none was a boride or phosphide of an early transition metal.", "cautions": ["Some of these results are doubtful; see the notes after them."], "at_300_k_microohm_cm": 171.0, "at_other_broadenings_microohm_cm": {"0.05 eV": 171.0, "0.2 eV": 170.0, "0.4 eV": 155.0}, "notes_on_the_results": {"cautions": ["In this cell, the program found no broadening at which the conductivity is level at 300 K.", "Among the checked alloys that were calculated at 100 to 200 µΩ cm, one constant did as well as this method (22%), so a small difference from another such alloy may not be real."]}}, "density_of_states": {"method": "Our sums over the same levels, in r²SCAN without spin, by our plane-wave PAW DFT code, each broadened by exp(−x²/s²) with s = 0.15 eV, and counting both spins.", "known_error": "It wasn't checked against measurements. A measured Sommerfeld coefficient is larger than the bare one, by the electrons' coupling to vibrations and spins.", "at_the_fermi_level_per_ev_and_atom": 0.51}, "run_times": ["r²SCAN ground state and Kubo–Greenwood sums in our DFT code (103 atoms): 208 s on 16 vCPUs (AMD EPYC)."]}